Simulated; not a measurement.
{"formula": "Ba3Ag4As4", "space_group": "Immm", "property": "optical response and colour of a metal", "method": {"name": "r²SCAN+rVV10", "program": "dft", "known_error": "In our tests on 21 metals, its reflectance near 633 nm missed the measured one by 4 percentage points in the median, but by 19 to 28 in copper, TiN and AuAl₂, and in an earlier test by 38 in VN."}, "notes": ["The spectrum is that of independent particles, without local fields or spin–orbit coupling. The free electrons' damping isn't calculated, but taken as 0.1 eV. The transitions between bands are smeared by 0.1 eV, and their lifetimes, which would smooth peaks and dips, are left out.", "A reflectance is a flat surface's at normal incidence, and the colour is that of its mirror reflection in daylight. They and ε are means over polarisations. The film is free-standing and has that mean ε, and the sunlight is AM1.5G. The sphere is far smaller than the wavelength, and a value for a range is a mean over photon energy.", "r²SCAN+rVV10 puts the filled d bands of Ag too high, so any transitions from them begin too low, in a true metal by some tenths of an eV.", "The lowest plasmon is taken as the first energy at which ε₁ rises through zero with an ε₂ under 2, or under 5 if that zero is sharp. The strongest peak of energy loss can lie far higher. Over 8 eV ε₁ often grazes zero, so the plasmon can be many eV wide, and another zero could have counted. Its energy hasn't been tested against measurement."], "structure": {"cell": {"a": 4.824, "b": 7.205, "c": 15.449}, "sites": [["Ba", "2a", 0, 0, 0], ["Ba", "4j", 0.5, 0, 0.3676], ["Ag", "8l", 0, 0.3085, 0.3335], ["As", "4h", 0, 0.1748, 0.5], ["As", "4i", 0, 0, 0.2166]], "relaxed_in": "r²SCAN+rVV10", "starting_structure": "a calculated one from the Open Quantum Materials Database"}, "values": {"unscreened_plasma_energy_of_free_electrons_eV": 1.51, "least_unscreened_plasma_energy_over_polarisations_eV": 0.27, "polarisation_of_plasmon_and_onset": "along b", "lowest_plasmon_eV": 11.53, "interband_onset_eV": null, "reflectance_percent": {"450 nm": 45, "550 nm": 43, "633 nm": 38, "650 nm": 37}, "permittivity_at_633_nm": {"ε1": 15, "ε2": 7.2}, "interband_ε2": {"0.5 eV": 4.4, "0.75 eV": 4.9, "1 eV": 6.0, "1.25 eV": 7.6, "1.5 eV": 7.2, "2 eV": 7.5, "3 eV": 15, "5 eV": 6.6}, "colour_CIELAB": {"L*": 71, "a*": -4, "b*": -3, "C*": 5}, "sunlight_absorbed_by_an_opaque_piece_percent": 61, "daylight_through_a_10_nm_film_percent": 31, "width_of_hyperbolic_range_eV": 0.11, "absorption_of_a_small_sphere_in_water_um2_per_um3": {"400 to 700 nm": 8.9, "700 to 1350 nm": 3.2}, "mean_interband_ε2_from_800_to_2500_nm": 6.2}, "ground_state": {"method": "r²SCAN+rVV10", "program": "dft", "energy_above_hull_meV_per_atom": 33, "magnetic_order": "none"}, "notes_on_the_results": {"notes": ["The free electrons' plasma energy is 1.51 eV (1.6 along a, 2.0 along b and 0.3 along c). The plasmon is given for light polarised along b, where the crystal conducts best. That polarisation's ε₁ first rises through zero at 0.52 eV, but with an ε₂ of 5.5 that is too damped to count as a plasmon. The lowest zero that is sharp, or has little loss, is the plasmon at 11.53 eV.", "Up to 8 eV, the mean ε₂ of the transitions between bands has a local peak of 17 at 2.6 eV. For light polarised along b, the ε₂ of the transitions between bands is already over 1 at 0.3 eV, the lowest energy that is looked at, so no onset is given. A clear window, in which it stays under 1 just above the plasmon, is looked for only where the plasmon lies under 5 eV.", "The absorption of a small sphere of it in water has no strong, clear peak between 0.5 and 5 eV, but rises to 62 μm² per μm³ by 5 eV. The sphere's plasmon needs ε₁ near −3.5 and a small ε₂.", "From 0.3 eV, the lowest energy that is looked at, to 0.41 eV the crystal is hyperbolic: ε₁ is negative for one polarisation and positive for another, and in both larger in size than ε₂. The loss matters least at 0.30 eV, where ε is −8.5 + 20i along a, −28 + 18i along b and 15 + 1.5i along c. Its upper end is set by the negative ε₁, and just beyond it ε is −8.1 + 8.2i along b."]}, "run_times": {"this_property": ["r²SCAN+rVV10 single point with independent-particle optics (11 atoms, 240 k-points, 120-point k-mesh for the optics, 174 bands, k·p interpolation between the k-points): 32 s on 16 vCPUs (AMD EPYC)."]}}